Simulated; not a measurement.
{"formula": "Cs2Ba(O2)2", "space_group": "I-42d", "property": "electric field gradients and quadrupole couplings", "method": {"name": "r²SCAN", "program": "dft", "known_error": "In our tests on 74 crystals, 83 quadrupole couplings of various elements lay typically 10% from the measured ones, and within 25% four times in five, though small ones can be far off."}, "notes": ["The gradients are for atoms at rest. Vzz is the tensor's principal value of largest size. A coupling is the size of eQVzz/h, for the isotope's tabulated quadrupole moment Q (Stone, IAEA, INDC(NDS)-0833, 2021).", "The remaining notes are on the crystal's structure and ground state.", "The gap in r²SCAN is typically 20 to 30% too narrow, by our tests."], "structure": {"cell": {"a": 9.435, "c": 7.206}, "sites": [["Cs", "8d", 0.3533, 0.25, 0.125], ["Ba", "4a", 0, 0, 0], ["O", "16e", 0.0556, 0.2211, 0.222]], "relaxed_in": "r²SCAN", "starting_structure": "a guess, made by putting other elements into another crystal's structure, and relaxing or resizing it with learned potentials"}, "values": {"sites": {"Cs": {"Vzz_1e21_V_per_m2": 7.77, "asymmetry": 0.62, "isotope": "133Cs", "quadrupole_coupling_size_MHz": 0.644, "highest_NQR_line_MHz": 0.132}, "Ba": {"Vzz_1e21_V_per_m2": 12.0, "asymmetry": 0.0, "isotope": "137Ba", "quadrupole_coupling_size_MHz": 68.4, "highest_NQR_line_MHz": 34.2}, "O": {"Vzz_1e21_V_per_m2": 29.5, "asymmetry": 0.07, "Vzz_axis": "towards a neighbouring O", "isotope": "17O", "quadrupole_coupling_size_MHz": 18.2, "highest_NQR_line_MHz": 5.47}}}, "ground_state": {"method": "r²SCAN", "program": "dft", "energy_above_hull_meV_per_atom": 0, "magnetic_order": "none"}, "notes_on_the_results": {"notes": ["Among the atoms of O, Vzz lies along 4 different directions.", "By Löwdin's projections, O's p orbital along the axis of Vzz holds 1.04 electrons, and the two across it 1.80 each on average. These counts move charge from anions to cations, so they compare only between sites with like neighbours, and to about 0.03 electron. In our tests such counts followed large changes of a gradient, but not always those of about 10%."]}, "run_times": {"this_property": ["r²SCAN single point with electric field gradients (14 atoms, 5×5×5 k-mesh): 14 s on 4 vCPUs (AMD EPYC).", "r²SCAN single point (14 atoms, 5×5×5 k-mesh): 18 s on 4 vCPUs (AMD EPYC).", "Together these used 2.1 vCPU-minutes."]}}